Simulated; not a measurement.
{"formula": "C8H16N2O4", "space_group": "P2_1", "property": "Bader charges", "method": {"name": "r²SCAN+rVV10, with Bader's analysis of the density", "program": "our DFT code", "known_error": "In our tests on over 100 crystals, our DFT code's and VASP's mean charges of an element differed by 0.01 e in the median, and by about 0.3 e at most, in perchlorates, where our DFT code's match a calculation with all the electrons."}, "notes": ["Sites are numbered by element in the order of the structure's list, and are given only where an element's atoms differ by 0.05 e or more.", "A Bader charge is not an oxidation state: in a salt it's usually smaller, and in an alloy it also counts how the atoms share the space.", "Our own script averages the atoms' charges, and gives any maximum of the density on a bond between two like atoms of a non-metal or metalloid to those atoms.", "The remaining notes are on the crystal's structure and ground state.", "In a crystal of molecules, the gap in r²SCAN+rVV10 was typically 35 to 45% narrower than by G₀W₀ in our tests."], "structure": {"cell": {"a": 5.389, "b": 6.179, "c": 15.234, "beta": 99.01}, "sites": [["C", "2a", 0.0348, 0, 0.2056], ["C", "2a", 0.0672, 0.6343, 0.4327], ["C", "2a", 0.171, 0.5282, 0.3556], ["C", "2a", 0.2093, 0.5593, 0.8538], ["C", "2a", 0.222, 0.4274, 0.9398], ["C", "2a", 0.2426, 0.7056, 0.2928], ["C", "2a", 0.3591, 0.6108, 0.2152], ["C", "2a", 0.3908, 0.3806, 0.3908], ["H", "2a", 0.022, 0.4299, 0.3174], ["H", "2a", 0.0133, 0.5117, 0.4776], ["H", "2a", 0.0433, 0.446, 0.9651], ["H", "2a", 0.0244, 0.8466, 0.8751], ["H", "2a", 0.0968, 0.2347, 0.59], ["H", "2a", 0.148, 0.25, 0.7466], ["H", "2a", 0.2116, 0.7362, 0.4707], ["H", "2a", 0.2448, 0.2567, 0.9242], ["H", "2a", 0.2876, 0.8905, 0.8316], ["H", "2a", 0.3151, 0.8195, 0.9374], ["H", "2a", 0.3312, 0.2646, 0.4375], ["H", "2a", 0.3838, 0.812, 0.3302], ["H", "2a", 0.3762, 0.528, 0.8234], ["H", "2a", 0.3553, 0.5341, 0.0587], ["H", "2a", 0.4593, 0.2905, 0.338], ["H", "2a", 0.4533, 0.975, 0.5737], ["O", "2a", 0.2182, 0.5807, 0.1423], ["O", "2a", 0.2306, 0.0965, 0.1983], ["O", "2a", 0.4239, 0.502, 0.0026], ["O", "2a", 0.4093, 0.0683, 0.7693], ["N", "2a", 0.0199, 0.8301, 0.259], ["N", "2a", 0.2061, 0.7919, 0.8762]], "relaxed_in": "r²SCAN+rVV10", "starting_structure": "a measured one from the Crystallography Open Database"}, "values": {"mean_charges_e": {"C": 0.57, "H": 0.19, "O": -1.26, "N": -1.25}, "charges_of_unlike_sites_e": {"C1": 1.55, "C2": -0.02, "C3": 0.07, "C4": 0.29, "C5": 0.55, "C6": 0.37, "C7": 1.74, "C8": -0.02, "H1": 0.01, "H2": 0.01, "H3": 0.02, "H4": 0.5, "H5": 0.01, "H6": 0.5, "H7": 0.0, "H8": 0.05, "H9": 0.53, "H10": 0.5, "H11": 0.0, "H12": 0.04, "H13": 0.12, "H14": 0.64, "H15": 0.04, "H16": 0.0, "O1": -1.28, "O2": -1.24, "O3": -1.21, "O4": -1.29, "N1": -1.31, "N2": -1.18}, "mean_basin_volumes_Å3": {"C": 7.2, "H": 5.5, "O": 16.6, "N": 12.9}}, "ground_state": {"method": "r²SCAN+rVV10", "program": "our DFT code", "energy_above_hull_meV_per_atom": 114, "magnetic_order": "none"}, "notes_on_the_results": {"notes": ["The basins leave out 5% of the cell, where the density is under 0.001 electrons per bohr³."]}, "run_times": {"this_property": ["Our DFT code, r²SCAN+rVV10 single point with Bader charges (60 atoms, 80 k-points): 30 s on 16 vCPUs (AMD EPYC)."]}}